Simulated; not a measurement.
{"formula": "ZnWO4", "space_group": "P2/c", "property": "sound speeds, the Debye temperature, and rough estimates of the thermal conductivity", "method": {"name": "Christoffel's equation for sound, starting from the crystal as relaxed in revPBE+D3", "program": "dft", "run_in": "revPBE+D3", "by_quantity": ["Debye temperature, longitudinal speed of sound, transverse speed of sound: revPBE+D3, from the elastic constants"], "in_general": "The elastic constants, from strained cells in the ground state's own method, give the speeds and the Debye temperature. Cahill's model gives the conductivity of a glass, and Slack's formula a rough one for the crystal, with no scattering calculated and the anharmonicity guessed from Poisson's ratio. In our test on 51 measured crystals, with r²SCAN's elastic constants, Slack's was typically off by a factor of 2.6, either way. The ground state's own program gives the stresses. Our own scripts fit the elastic constants to them, and apply the published formulas."}, "values": {"longitudinal_sound_speed_of_a_polycrystal_in_km/s": 5.19, "shear_sound_speed_of_a_polycrystal_in_km/s": 2.54, "Debye_mean_of_the_sound_speeds_in_km/s": 2.82, "highest_sound_speed_in_any_direction_in_km/s": 5.95, "lowest_sound_speed_in_any_direction_in_km/s": 1.71, "acoustic_impedance_of_a_polycrystal_in_MRayl": 40.3, "Debye_temperature_from_the_elastic_constants_in_K": 376, "least_lattice_thermal_conductivity_at_300_K_by_Cahill's_model_in_W/(m_K)": 1.01, "lattice_thermal_conductivity_at_300_K_by_Slack's_formula_in_W/(m_K)": 2.8}, "structure": {"cell": {"a": 4.7, "b": 5.773, "c": 4.943, "beta": 90.63}, "sites": [["Zn", "2e", 0, 0.1811, 0.25], ["W", "2f", 0.5, 0.6821, 0.25], ["O", "4g", 0.2449, 0.124, 0.597], ["O", "4g", 0.2823, 0.395, 0.0627]], "relaxed_in": "revPBE+D3", "starting_structure": "a measured one from the Crystallography Open Database"}, "notes_on_the_results": {"notes": ["Sound, from the elastic constants by the DFT code's revPBE+D3: in a polycrystal 5.19 km/s lengthwise and 2.54 in shear, from a bulk modulus of 142 GPa, a shear modulus of 50.1 GPa and a density of 7.76 g/cm³. Its acoustic impedance is 40.3 MRayl.", "The three waves' speeds in km/s are 5.30, 2.89 and 1.72 along a; 4.95, 2.85 and 1.71 along b; 5.92, 2.90 and 2.84 along c. Over all directions they range from 1.71 to 5.95.", "Debye temperature: 376 K, from a mean speed of 2.82 km/s, which is over the single crystal's directions and weights the slowest waves most.", "Cahill's model gives 1.01 W/(m K) at 300 K for the conductivity that its lattice would have as a glass, which is roughly the least that it could have.", "Slack's formula gives 2.8 W/(m K) at 300 K, for 12 atoms in the primitive cell and a Grüneisen parameter of 2.07, which is only guessed from Poisson's ratio, 0.34. No scattering of phonons was calculated."]}, "run_times": {"this_calculation": ["revPBE+D3 relaxation in a fixed cell for the elastic constants, 5 runs (12 atoms, 150 k-points): from 10 s (2 steps) to 68 s (6 steps) on 4 vCPUs, summing to 2.7 min.", "revPBE+D3 relaxation in a fixed cell for the elastic constants, 4 runs (12 atoms, 150 k-points): from 14 s to 24 s (both of those: 7 steps) on 16 vCPUs, summing to 80 s.", "Together these used 32 vCPU-minutes."]}}